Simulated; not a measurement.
{"formula": "SrSeO4", "space_group": "P2_1/c", "property": "point defect", "of": {"defect": "interstitial O"}, "method": {"name": "r²SCAN supercell at one k-point, searched from several starting structures in PBEsol, corrected for its size, and set against HSE06's band edges", "program": "VASP 6.6.1, with our DFT code for the band edges and the permittivity, and pydefect 0.10.1 for the correction"}, "notes": ["Charges from +2 to −2 were calculated, in a supercell of 72 atoms whose images lie 10.1 Å apart. There, at one mean-value k-point, away from Γ, VASP relaxed 16 defect structures with PBEsol, and then, with r²SCAN, the best at each charge that the defect held. A relaxation stops, often at its first step in the second functional, once it is predicted to gain under 4 meV more in the first or 8 meV in the second, and that gain is counted. One that runs out of steps may have up to 50 meV left. The size correction (after Kumagai and Oba) uses a static permittivity of 7.4 to 9.6 by axis.", "Each charge's spin was chosen at a k-point that splits degenerate levels, and in PBEsol unless another came close there, so a higher one may be the true one. Only its likeliest places were calculated, so a lower one may have been missed. Only the nearest neighbours are listed, so longer bonds may be left out.", "The remaining notes are on the crystal's structure and ground state.", "The gap in r²SCAN is typically 20 to 30% too narrow, by our tests."], "caution": "Some of these results are doubtful; see the notes after them.", "values": {"stable_charges": null, "transition_levels": null, "formation_energy_with_fermi_level_at_valence_band_top_eV": null, "formation_energy_with_fermi_level_in_mid_gap_eV": null}, "structure": {"cell": {"a": 6.871, "b": 7.355, "c": 8.665, "beta": 127.03}, "sites": [["Sr", "4e", 0.1787, 0.1567, 0.2795], ["Se", "4e", 0.3085, 0.665, 0.1935], ["O", "4e", 0.1165, 0.6621, 0.6148], ["O", "4e", 0.1913, 0.5047, 0.2469], ["O", "4e", 0.3287, 0.6099, 0.0194], ["O", "4e", 0.4108, 0.2152, 0.1241]], "relaxed_in": "r²SCAN", "starting_structure": "a measured one from the Crystallography Open Database"}, "ground_state": {"method": "r²SCAN", "program": "our DFT code", "energy_above_hull_meV_per_atom": 0, "magnetic_order": "none"}, "notes_on_the_results": {"notes": ["The band edges are HSE06's, by our DFT code, 6.0 eV apart. Aligned by the mean electrostatic potential, HSE06's valence-band top lies 0.84 eV below r²SCAN's, and its conduction-band bottom 0.48 eV above r²SCAN's, whose gap is 4.65 eV with the supercell's settings. Unless it is said below, a deep level stays put while those edges move, so its depth changes by that edge's shift.", "The defect's levels aren't settled, since at a charge of −2 a run didn't finish or didn't settle.", "The study goes on without counting those runs of the defect, so none of the numbers below is settled. As the Fermi level rises through the gap, the defect's charge goes from +2 to +1, then 0, then −1, then −2. (+2/+1) lies 0.50 eV above the valence-band top and 5.47 eV below the conduction-band bottom. (+1/0) lies 1.62 eV above the valence-band top and 4.34 eV below the conduction-band bottom. (0/−1) lies 3.26 eV above the valence-band top and 2.70 eV below the conduction-band bottom. (−1/−2) lies 3.73 eV above the valence-band top and 2.23 eV below the conduction-band bottom.", "At a charge of −2, it has 1 Se at 1.74 Å and 1 Sr at 2.43 Å, and one O atom has moved 1.1 Å away from it. At a charge of −1, with one unpaired electron and 91% of the atoms' spin on two O, it has 1 Se at 1.80 Å, 1 O at 2.12 Å and 1 Sr at 2.55 Å, and one O atom has moved 0.9 Å away from it. At a charge of 0, it has 1 O at 1.47 Å and 1 Se at 1.75 Å, and one O atom has moved 0.8 Å away from it. At a charge of +1, with one unpaired electron and 86% of the atoms' spin on two O, it has 1 O at 1.34 Å, and one O atom has moved 0.7 Å away from it. At a charge of +2, it has 2 O at 1.43 to 1.51 Å.", "Formation energy, not settled: 2.98 eV with the Fermi level in mid-gap (0.85 eV at the valence-band top and −1.96 eV at the conduction-band bottom), with a chemical potential, counted from the element at 0 K, of −0.88 eV for O, in equilibrium with solid SrSeO₃ from the Materials Project. By these energies the crystal can't form from O₂ at 1000 K and 1 bar (−1.10 eV for O), so the growth that needs the least of that gas is taken, whether or not it is the best. Where the energy is below zero, the defect would form until it had moved the Fermi level.", "At a charge of −1 the defect can capture a hole from the valence-band top, which frees 3.26 eV. Its luminescence isn't settled, since its levels aren't, so these numbers are only for information. The atoms then rearrange, by 18.2 amu^½ Å in mass-weighted distance, and give 2.46 eV to phonons, so the emission peaks at 0.81 eV. Of that relaxation, 0.38 eV is the correction for the cell's size, mostly for the ions' polarisation beyond it. The motion and its forces are only those within the cell. An atom moves by 1.5 Å or more, so that distance is too long if a like site lies nearer. By the forces that set off that motion, the phonons' mean energy is 21 meV, and so the Huang–Rhys factor is 115. That makes the band 0.54 eV wide at half its height in the cold, and 0.86 eV at 300 K. The two states' parabolas cross 0.07 eV up, which is the classical barrier to capture without light. Any error in HSE06's gap passes into these energies.", "At a charge of −2 at least one starting structure didn't settle, or rearranged the whole cell, and is left out."], "on_the_method": {"known_error": "This sort of defect wasn't checked systematically, but donors' levels deeper than 0.1 eV were 0.4 eV from measured ones on average, and anion vacancies' 0.6 eV; formation energies were 0.5 eV off for Schottky and Frenkel pairs, nearly all in halides, and a like calculation of neutral oxygen vacancies was 0.8 eV off."}}, "run_times": {"this_property": ["Our DFT code, r²SCAN single point (24 atoms, 36 k-points): 11 s on 4 vCPUs (AMD EPYC).", "Our DFT code, HSE06 single point with band energies (24 atoms, 20 k-points, bands at 1 k-point): 1.7 min on 16 vCPUs (Intel Xeon).", "Our DFT code, r²SCAN single point with band energies (24 atoms, 60 k-points, bands at 4 k-points): 24 s on 4 vCPUs (Intel Xeon Platinum 8488C).", "Our DFT code, r²SCAN DFPT Γ-point phonons, permittivity and Born charges with their ground state (24 atoms, 36 k-points, further k-points of its own for the field's response): 53 s on 16 vCPUs (AMD EPYC).", "pydefect, finite-size charge corrections, 15 runs: 3 to 5 s each on 4 vCPUs (AMD EPYC), summing to 58 s.", "Its runs, timed or not, include those on the perfect crystal, and any on an element, but not those behind its hull of competing phases."]}}